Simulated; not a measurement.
{"formula": "La4Zr3O12", "space_group": "P1", "property": "point defect", "of": {"defect": "F on O's site", "site": ["O", "1a", 0.663, 0.4872, 0.1846]}, "method": {"name": "HSE06 supercell at one k-point, with the atoms held where r²SCAN left them after a search in PBEsol, and corrected for its size", "program": "VASP 6.6.1, with our DFT code for the band gap and the permittivities, and pydefect 0.10.1 for the correction"}, "notes": ["Only the nearest neighbours are listed, so longer bonds may be left out.", "The remaining notes are on the crystal's structure and ground state.", "The gap in r²SCAN is typically 20 to 30% too narrow, by our tests."], "caution": "Some of these results are doubtful; see the notes after them.", "values": {"host_band_gap_eV": 5.47, "stable_charges": [1, 0, -1], "transition_levels": [{"charges": "+1/0", "above_valence_band_eV": 4.63, "below_conduction_band_eV": 0.84}, {"charges": "0/-1", "above_valence_band_eV": 5.46, "below_conduction_band_eV": 0.01}]}, "structure": {"cell": {"a": 6.622, "b": 6.635, "c": 6.638, "alpha": 98.03, "beta": 98.81, "gamma": 100.44}, "sites": [["La", "1a", 0, 0, 0], ["La", "1a", 0.0981, 0.2662, 0.5671], ["La", "1a", 0.4024, 0.788, 0.7201], ["La", "1a", 0.5629, 0.0938, 0.2636], ["Zr", "1a", 0.3245, 0.5352, 0.1561], ["Zr", "1a", 0.7177, 0.4068, 0.8758], ["Zr", "1a", 0.8445, 0.7008, 0.4631], ["O", "1a", 0.023, 0.3791, 0.9584], ["O", "1a", 0.1016, 0.9446, 0.6737], ["O", "1a", 0.1052, 0.5824, 0.4159], ["O", "1a", 0.275, 0.2513, 0.2676], ["O", "1a", 0.2855, 0.81, 0.0546], ["O", "1a", 0.3974, 0.4544, 0.8392], ["O", "1a", 0.5244, 0.7588, 0.4076], ["O", "1a", 0.6384, 0.0971, 0.9184], ["O", "1a", 0.663, 0.4872, 0.1846], ["O", "1a", 0.7522, 0.3183, 0.5696], ["O", "1a", 0.7701, 0.6994, 0.7692], ["O", "1a", 0.8801, 0.9529, 0.3097]], "relaxed_in": "r²SCAN", "starting_structure": "a guess, made by putting other elements into another crystal's structure, and relaxing or resizing it with learned potentials"}, "ground_state": {"method": "r²SCAN", "program": "our DFT code", "energy_above_hull_meV_per_atom": 65, "magnetic_order": "none"}, "notes_on_the_results": {"notes": ["Charges from +1 to −1 were calculated, in a supercell of 57 atoms whose images lie 9.5 Å apart. There, at one mean-value k-point, away from Γ, VASP relaxed 13 defect structures with PBEsol, and then, with r²SCAN, the best at each charge that the defect held. A relaxation stops, often at its first step in the second functional, once it is predicted to gain under 4 meV more in the first or 8 meV in the second, and that gain is counted. One that runs out of steps may have up to 50 meV left. The size correction (after Kumagai and Oba) uses a static permittivity of 22 to 30 by axis. Of three sites it is on the one that is lowest at a charge of +1, by 0.01 and 0.34 eV in PBEsol. Its other charges were started only there, and on another site its levels may differ. Of the twelve sites that O has, only three were calculated.", "VASP then ran HSE06 on four of the defect's structures and on the perfect cell, with the atoms held. Those are the states that were stable in r²SCAN or might become so, and the hybrid hasn't tested any other charge. The valence-band top is the perfect cell's highest level, moved by r²SCAN's step from its k-point to the true top, and the gap of 5.5 eV is HSE06's by our DFT code.", "As the Fermi level rises through the gap, the defect's charge goes from +1 to 0, then −1. (+1/0) lies 4.63 eV above the valence-band top and 0.84 eV below the conduction-band bottom. (0/−1) lies 5.46 eV above the valence-band top and 0.01 eV below the conduction-band bottom.", "Counting from the valence-band top, the study from r²SCAN's energies, in the same gap, has (+1/0) at 4.53 eV; (0/−1) at 5.32 eV.", "At a charge of +1, it has 2 Zr at 2.20 to 2.23 Å, 1 O at 2.64 Å and 1 La at 2.80 Å, where O had 3 Zr at 2.15 to 2.30 Å, 1 O at 2.56 Å and 1 La at 2.72 Å (of which 1 Zr is now 3.03 Å away), and lies 0.4 Å off the site. At a charge of 0, with one unpaired electron and 69% of the atoms' spin on one Zr and two La, it has 2 Zr at 2.18 to 2.23 Å, 1 O at 2.64 Å and 1 La at 2.82 Å, where O had 3 Zr at 2.15 to 2.30 Å, 1 O at 2.56 Å and 1 La at 2.72 Å (of which 1 Zr is now 3.14 Å away), and lies 0.5 Å off the site. At a charge of −1, it has 2 Zr at 2.24 to 2.33 Å, 1 La at 2.44 Å and 2 O at 2.67 to 2.71 Å, where O had 3 Zr at 2.15 to 2.30 Å, 1 O at 2.56 Å and 1 La at 2.72 Å (of which 1 Zr is now 3.08 Å away), and lies 0.7 Å off the site.", "Much of the conduction-band bottom lies on La, whose 4f levels r²SCAN misplaces, so the defect's levels are less sure than usual.", "The level (0/−1) lies so near the conduction-band bottom that the charge −1 may not be stable. In the study in r²SCAN, the last electron at a charge of −1 is bound hardly more deeply, if at all, than one that traps itself in the perfect crystal, which gains 0.66 eV with its self-interaction avoided. So it may belong or pass to the host, and that charge may not be stable. HSE06 often makes so wide a gap too narrow, by a few tenths of an eV or, in the widest, by over 2 eV, so levels may lie further from one edge or both than is given, and one just inside the true gap may be missed.", "The remaining notes are on the crystal's structure and ground state.", "Another structure of this formula, one built by analogy with a form of Y₄Zr₃O₁₂, in space group P-1, lies 24 meV per atom below the crystal."], "on_the_method": {"known_error": "Twenty donors' levels were 0.13 eV from measured ones on average, but the eight deeper than 0.1 eV were 0.3 off and the worst 1.2."}}, "run_times": {"this_property": ["Our DFT code, r²SCAN single point (19 atoms, 36 k-points): 22 s on 4 vCPUs (AMD EPYC).", "Our DFT code, HSE06 single point with band energies (19 atoms, 3×3×3 k-mesh, bands at 6 k-points): 2.9 min on 16 vCPUs (AMD EPYC).", "Our DFT code, r²SCAN single point with band energies (19 atoms, 75 k-points, bands at 4 k-points): 12 s on 16 vCPUs (AMD EPYC).", "Our DFT code, r²SCAN DFPT Γ-point phonons, permittivity and Born charges with their ground state (19 atoms, 36 k-points, further k-points of its own for the field's response): 81 s on 16 vCPUs (AMD EPYC).", "pydefect, finite-size charge corrections, 21 runs: 2 to 3 s each on 4 vCPUs, summing to 56 s.", "Its runs, timed or not, include those on the perfect crystal, and the semilocal search for the defect's structures."]}}